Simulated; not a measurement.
{"formula": "KCaF3", "space_group": "Pnma", "property": "point defect", "of": {"defect": "S on F's site", "site": ["F", "8d", 0.2096, 0.5443, 0.708]}, "method": {"name": "DD-RSH-CAM supercell at one k-point, with the atoms held where r²SCAN left them after a search in PBEsol, and corrected for its size", "program": "VASP 6.6.1, with our DFT code for the band gap and the permittivities, and pydefect 0.10.1 for the correction", "known_error": "Four deep acceptors' levels were 0.4 to 1.2 eV deeper than measured."}, "notes": ["In our tests on seven alkali halides, DD-RSH-CAM's gap was within 0.45 eV of the measured one in five, and 0.8 and 1.3 eV too wide in the two fluorides. So this gap may be too wide, and levels may lie nearer one edge or both than is given.", "The remaining notes are on the crystal's structure and ground state.", "The gap of a halide in r²SCAN is typically 25 to 35% too narrow, by our tests."], "caution": "Some of these results are doubtful; see the notes after them.", "values": {"host_band_gap_eV": 13.32, "stable_charges": [3, 2, 1, 0, -1], "further_charges_may_be_stable": true, "transition_levels": [{"charges": "+3/+2", "above_valence_band_eV": 5.32, "below_conduction_band_eV": 8.0}, {"charges": "+2/+1", "above_valence_band_eV": 5.67, "below_conduction_band_eV": 7.65}, {"charges": "+1/0", "above_valence_band_eV": 6.34, "below_conduction_band_eV": 6.98}, {"charges": "0/-1", "above_valence_band_eV": 8.17, "below_conduction_band_eV": 5.15}]}, "structure": {"cell": {"a": 6.227, "b": 8.697, "c": 6.113}, "sites": [["K", "4c", 0.0422, 0.25, 0.4891], ["Ca", "4a", 0, 0, 0], ["F", "4c", 0.4719, 0.25, 0.5831], ["F", "8d", 0.2096, 0.5443, 0.708]], "relaxed_in": "r²SCAN", "starting_structure": "a calculated one from the Materials Project"}, "ground_state": {"method": "r²SCAN", "program": "our DFT code", "energy_above_hull_meV_per_atom": 1, "magnetic_order": "none"}, "notes_on_the_results": {"notes": ["Charges from +3 to −1 were calculated, in a supercell of 80 atoms whose images lie 12.2 Å apart. There, at one mean-value k-point, away from Γ, VASP relaxed 17 defect structures with PBEsol, and then, with r²SCAN, the best at each charge that the defect held. A relaxation stops, often at its first step in the second functional, once it is predicted to gain under 4 meV more in the first or 8 meV in the second, and that gain is counted. One that runs out of steps may have up to 50 meV left. The size correction (after Kumagai and Oba) uses a static permittivity of 7.2 to 10.0 by axis. Of two sites it is on the one that is lowest at a charge of −1, by 0.00 eV in PBEsol. Its other charges were started only there, and on another site its levels may differ.", "VASP then ran DD-RSH-CAM on five of the defect's structures and on the perfect cell, with the atoms held. Those are the states that were stable in r²SCAN or might become so, and the hybrid hasn't tested any other charge. The valence-band top is the perfect cell's highest level, moved by r²SCAN's step from its k-point to the true top, and the gap of 13.3 eV is DD-RSH-CAM's by our DFT code. DD-RSH-CAM's share of exact exchange falls from 100% at short range to 50% at long range, which is the inverse of the crystal's electronic permittivity, and is half way between at 0.3 Å.", "As the Fermi level rises through the gap, the defect's charge goes from +3 to +2, then +1, then 0, then −1. (+3/+2) lies 5.32 eV above the valence-band top and 8.00 eV below the conduction-band bottom. (+2/+1) lies 5.67 eV above the valence-band top and 7.65 eV below the conduction-band bottom. (+1/0) lies 6.34 eV above the valence-band top and 6.98 eV below the conduction-band bottom. (0/−1) lies 8.17 eV above the valence-band top and 5.15 eV below the conduction-band bottom.", "Counting from the valence-band top, the study from r²SCAN's energies, in HSE06's gap of 9.0 eV, has (+3/+2) at 2.37 eV; (+2/+1) at 2.71 eV; (+1/0) at 3.45 eV; (0/−1) at 4.96 eV. That puts (+3/+2) 6.60 eV, (+2/+1) 6.25 eV, (+1/0) 5.51 eV and (0/−1) 4.01 eV below HSE06's conduction-band bottom.", "At a charge of −1, it has 2 Ca at 2.55 Å and 3 K at 2.84 to 3.09 Å, where F had 2 Ca at 2.24 Å and 3 K at 2.67 to 3.07 Å. At a charge of 0, with one unpaired electron and 90% of the atoms' spin on one S, it has 2 Ca at 2.64 Å and 3 K at 2.94 to 3.20 Å, where F had 2 Ca at 2.24 Å and 3 K at 2.67 to 3.07 Å. At a charge of +1, it has 2 F at 2.01 to 2.03 Å, where F had 2 Ca at 2.24 Å and 2 K at 2.67 to 2.92 Å (of which 2 K are now 2.89 to 4.91 Å away and 2 Ca are now 2.97 Å away), and lies 1.7 Å off the site, and one F atom has moved 1.2 Å away from the defect's site. At a charge of +2, with one unpaired electron and 75% of the atoms' spin on one S, it has 2 F at 1.90 Å, where F had 2 Ca at 2.24 Å and 2 K at 2.67 to 2.92 Å (of which 2 K are now 2.92 to 4.80 Å away and 2 Ca are now 3.09 to 3.16 Å away), and lies 1.6 Å off the site, and 2 K atoms have moved 0.7 to 0.9 Å away from the defect's site. At a charge of +3, it has 4 F at 1.83 to 2.03 Å and 1 K at 2.82 Å, where F had 2 Ca at 2.24 Å and 2 K at 2.67 to 2.92 Å (of which 1 K is now 3.65 Å away and 2 Ca are now 2.80 to 3.67 Å away), and lies 1.7 Å off the site, and one K atom has moved 1.3 Å away from the defect's site.", "At a charge of +3, DD-RSH-CAM leaves a force of 1.5 eV/Å, net of any in the perfect cell, on an atom, so that state might gain up to some tenths of an eV by relaxing.", "No charge more positive than +3 was calculated, though it may reach one, so a level may be missing. Only the nearest neighbours are listed, so longer bonds may be left out.", "The remaining notes are on the crystal's structure and ground state.", "Learned potentials relaxed some other structures of this formula and put them higher, and DFT didn't calculate them, so one may still be lower."]}, "run_times": {"this_property": ["Our DFT code, r²SCAN DFPT permittivity and Born charges with their ground state (20 atoms, 36 k-points, further k-points of its own for the field's response): 13 s on 16 vCPUs (AMD EPYC).", "Our DFT code, RPA@r²SCAN dielectric matrix at one q-point with its ground state (20 atoms, 2 k-points, 1,381 empty bands, 150 eV screening cutoff): 41 s on 16 vCPUs (Intel Xeon).", "Our DFT code, DD-RSH-CAM single point (20 atoms, 3×3×3 k-mesh): 65 s on 16 vCPUs (Intel Xeon).", "Our DFT code, DD-RSH-CAM's screened stand-in single point with band energies (20 atoms, 3×3×3 k-mesh, bands at 2 k-points): 2.3 min on 16 vCPUs (Intel Xeon).", "Our DFT code, r²SCAN single point (20 atoms, 36 k-points): 8 s on 4 vCPUs (AMD EPYC).", "Our DFT code, HSE06 single point with band energies (20 atoms, 3×3×3 k-mesh, bands at 2 k-points): 80 s on 16 vCPUs (AMD EPYC).", "Our DFT code, r²SCAN single point with band energies (20 atoms, 64 k-points, bands at 4 k-points): 18 s on 4 vCPUs (AMD EPYC).", "Our DFT code, r²SCAN DFPT Γ-point phonons, permittivity and Born charges with their ground state (20 atoms, 36 k-points, further k-points of its own for the field's response): 34 s on 16 vCPUs (AMD EPYC).", "pydefect, finite-size charge corrections, 22 runs: 2 to 3 s each on 4 vCPUs, summing to 46 s.", "Its runs, timed or not, include those on the perfect crystal, and the semilocal search for the defect's structures."]}}